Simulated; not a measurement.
{"formula": "CsSrF3", "space_group": "Pm-3m", "property": "refractive index and optical absorption", "method": {"name": "r²SCAN by independent particles, moved to HSE06's gap, without excitons, local fields, phonons or spin–orbit coupling", "program": "dft", "known_error": "In our tests on 54 crystals with direct gaps over 1.2 eV, it missed the refractive index measured below the gap by 3% on average, while Abbe numbers were about a quarter too high, and absorption near the edge was often only half the measured."}, "notes": ["The onsets rest on HSE06's gap, which is too narrow in such halides, and leave out excitons, which lower a real edge and so take back part of that error. In our tests on five, that gap lay from 1.5 eV under the measured edge of absorption to 0.3 above it.", "The remaining notes are on the crystal's structure and ground state.", "The gap of a halide in r²SCAN is typically 25 to 35% too narrow, by our tests."], "values": {"refractive_index_at_long_wavelengths": 1.47, "electronic_permittivity": 2.17, "refractive_index_at_589_nm": 1.48, "abbe_number": 87, "onset_of_direct_absorption_at_1_per_μm_eV": 8.44, "onset_above_band_gap_eV": 0.05, "onset_of_direct_absorption_at_10_per_μm_eV": 9.41, "direct_absorption_at_589_nm_per_μm": 0, "efficiency_of_an_ideal_solar_cell_0.5_μm_thick_by_direct_absorption_percent": 0.0}, "structure": {"cell": {"a": 4.763}, "sites": [["Cs", "1a", 0, 0, 0], ["Sr", "1b", 0.5, 0.5, 0.5], ["F", "3c", 0, 0.5, 0.5]], "relaxed_in": "r²SCAN", "starting_structure": "a calculated one from the Materials Project"}, "ground_state": {"method": "r²SCAN", "program": "dft", "energy_above_hull_meV_per_atom": 18, "magnetic_order": "none"}, "notes_on_the_results": {"notes": ["Every transition is moved up by 1.21 eV, which makes the least direct gap 8.39 eV, as in HSE06. That is also its band gap.", "The transition across r²SCAN's least direct gap, at Γ, is allowed: its Kane energy 2|p|²/m is 2.94 eV, as a mean over polarisations. That is summed over the 3 transitions within about 0.03 eV of the lowest.", "Up to 15 eV, the mean ε₂, smoothed, has peaks of 2.7 at 10.6 eV, 2.9 at 11.1 eV and 1.1 at 12.9 eV."]}, "run_times": {"this_property": ["HSE06 single point with band energies (5 atoms, 54 k-points, bands at 3 k-points): 8 s on 16 vCPUs (AMD EPYC).", "r²SCAN single point with independent-particle optics, 2 runs (5 atoms, 256 k-points): 5 s (1 k-point for the optics, 21 empty bands) and 24 s (30 empty bands) on 4 vCPUs (AMD EPYC).", "Together these used 4.1 vCPU-minutes."]}}